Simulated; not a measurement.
{"formula": "Ge4TeSe3", "space_group": "R3m", "property": "orbital make-up of the electronic states", "method": {"name": "r²SCAN+rVV10, with Löwdin's projections of the states", "program": "our DFT code", "known_error": "In our tests on 61 crystals, our DFT code and VASP agreed within 0.05 eV on a centre and 1 point on a share nine times in ten, but another choice of orbitals often changes a share by 10 to 60% of itself, and typically moves a centre by 0.1 eV, or by 0.3 for an early metal's d and 0.7 for a metal's p."}, "notes": ["Our DFT code projects the states on free atoms' orbitals, made orthogonal by Löwdin's method, and our own script averages over energy, so counts and shares are approximate.", "A shell's centre is the mean energy of the middle 80% of its filled states, over all its element's atoms, and its marks are the means around their 10% and 90% points. Its count includes its share of the bonds, so a formally empty shell has one too.", "Energies are from the valence-band top, and states are counted down to −17 eV. A shell may have gaps between its marks, so its centre is a mean and needn't be a level. Weight in a distant band can pull a mark far out, and the centre too.", "The shares of the highest filled and the lowest empty state are means over any states that are degenerate with them. Those within 0.3 eV can differ, since a flatter band nearby can outweigh that state.", "The rest of the states lies in shells that aren't named, such as most elements' outer s, or in no orbital, as between the atoms.", "These states are calculated without spin–orbit coupling, which would split Se 4p and Te 5p, and could mix or swap the make-up of the band edges.", "The remaining notes are on the crystal's structure and ground state.", "The ground state's two gaps alone don't show whether spin–orbit coupling has inverted the bands.", "With spin–orbit coupling a gap in r²SCAN+rVV10 is usually too narrow, unless the bands are inverted, so it needn't be nearer the real one than the gap without."], "caution": "The crystal's structure or ground state is in some doubt; see the notes after the results.", "structure": {"cell": {"a": 7.955, "c": 10.702}, "sites": [["Ge", "3a", 0, 0, 0], ["Ge", "9b", 0.1599, 0.8401, 0.3338], ["Te", "3a", 0, 0, 0.5296], ["Se", "9b", 0.1672, 0.8328, 0.8763]], "relaxed_in": "r²SCAN+rVV10", "starting_structure": "an ordered model of a disordered alloy, made by putting other elements into a structure from the Materials Project or the Crystallography Open Database and relaxing it with the learned potential PET-OMat"}, "values": {"filled_shells": {"Ge 4s": {"electrons_per_atom": 1.9, "centre_eV": -7.48, "lower_mark_eV": -11.3, "upper_mark_eV": -1.5}, "Ge 4p": {"electrons_per_atom": 2.1, "centre_eV": null, "lower_mark_eV": null, "upper_mark_eV": -1.5}, "Te 5s": {"electrons_per_atom": 1.7, "centre_eV": -11.76, "lower_mark_eV": -12.5, "upper_mark_eV": -6.3}, "Te 5p": {"electrons_per_atom": 4.1, "centre_eV": -3.54, "lower_mark_eV": -8.0, "upper_mark_eV": -0.8}, "Se 4p": {"electrons_per_atom": 4.3, "centre_eV": -3.75, "lower_mark_eV": -7.6, "upper_mark_eV": -1.6}}, "shares_within_0.3_eV_of_the_valence_band_top_percent": {"Te 5p": 31, "Ge 4s": 26, "Se 4p": 23, "Ge 4p": 15, "Te 5s": 1, "the rest": 4}, "shares_within_0.3_eV_of_the_conduction_band_bottom_percent": {"Ge 4p": 71, "Se 4p": 7, "Ge 4s": 2, "Te 5p": 1, "the rest": 19}, "shares_of_the_highest_filled_state_percent": {"Te 5p": 36, "Ge 4s": 27, "Ge 4p": 16, "Se 4p": 14, "Te 5s": 1, "the rest": 6}, "shares_of_the_lowest_empty_state_percent": {"Ge 4p": 76, "Se 4p": 2, "Te 5p": 1, "the rest": 21}}, "ground_state": {"method": "r²SCAN+rVV10", "program": "our DFT code", "energy_above_hull_meV_per_atom": 65, "magnetic_order": "none"}, "notes_on_the_results": {"notes": ["Part of Ge 4p lies far down, among the s bands, which pull its lower mark down to −12.1 eV, and can pull its centre too, which comes out at −4.34 eV, so neither is given as a value.", "The remaining notes are on the crystal's structure and ground state.", "In r²SCAN+rVV10, a gap as narrow as this crystal's is often half the real one, or less."]}, "run_times": {"this_property": ["Our DFT code, r²SCAN+rVV10 single point with density of states (8 atoms, 5×5×5 k-mesh, 10×10×10 k-mesh for the density of states): 17 s on 16 vCPUs (AMD EPYC)."]}}